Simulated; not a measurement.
{"formula": "Bi2Se2S", "space_group": "Immm", "property": "band gap", "method": {"name": "HSE06, without phonons or spin–orbit coupling, but for the values that name the coupling", "program": "dft", "known_error": "In our tests on 56 compounds of Tl, Pb or Bi, HSE06 without spin–orbit coupling missed the measured gap by 0.5 eV on average, and was usually too wide."}, "notes": ["HSE06's band edges were sought on its k-mesh, at points where the ground state's bands lie at or near their edges, and where its own levels pointed to a narrower gap. So a place that symmetry doesn't fix is usually taken from those bands, and is only rough.", "The change that spin–orbit coupling makes to the gap is from HSE06 made self-consistent with it.", "The gap with the coupling is the one to compare with measurement.", "In our tests on 16 gaps under 4 eV, HSE06 with the coupling was 0.2 eV narrower than measured on average, and it can be 1 eV narrower in an ionic crystal.", "Coordinates of k are in the reciprocal axes of the conventional cell."], "caution": "Some of these results are doubtful; see the notes after them.", "values": {"band_gap_eV": 0.8, "gap_type": "indirect", "valence_top_at": "near k = (0.02, 0.58, 0.02)", "conduction_bottom_at": "zone-boundary point k = (0.5, 0.5, 0)", "least_direct_gap_eV": 0.85, "least_direct_gap_at": "zone-boundary point k = (0.5, 0.5, 0)", "band_gap_with_spin_orbit_eV": 0.1, "gap_type_with_spin_orbit": "direct, or nearly so", "least_direct_gap_with_spin_orbit_eV": 0.1}, "structure": {"cell": {"a": 4.053, "b": 5.861, "c": 12.232}, "sites": [["Bi", "4i", 0, 0, 0.1607], ["Se", "4j", 0.5, 0, 0.3312], ["S", "2b", 0, 0.5, 0.5]], "relaxed_in": "r²SCAN+rVV10", "starting_structure": "a calculated one from the Open Quantum Materials Database"}, "ground_state": {"method": "r²SCAN+rVV10", "program": "dft", "energy_above_hull_meV_per_atom": 77, "band_gap_eV": 0.61, "band_gap_with_spin_orbit_eV": 0.0, "magnetic_order": "none"}, "notes_on_the_results": {"notes": ["In so narrow a gap the coupling may have inverted the bands, which this calculation doesn't check.", "The remaining notes are on the crystal's structure and ground state.", "The crystal's relaxation began in space group Pnnm with 10 atoms in the primitive cell, and ended within 0.03 Å of the higher symmetry of space group Immm.", "The crystal lies 77 meV per atom above another structure of this formula, one built by analogy with a form of Bi₂Te₂S, in space group R-3m."]}, "run_times": {"this_property": ["HSE06 single point with band energies (5 atoms, 135 k-points, bands at 11 k-points): 22 s on 16 vCPUs (AMD EPYC).", "HSE06+SOC single point with band energies, 4 runs (5 atoms, 135 k-points): from 2.5 min (bands at 3 k-points) to 3.2 min (bands at 11 k-points) on 16 vCPUs (AMD EPYC), summing to 12 min.", "Together these used 3.2 vCPU-hours."]}}